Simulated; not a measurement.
{"formula": "TlPu2Cl6", "space_group": "C2/m", "property": "electric field gradients and quadrupole couplings", "method": {"name": "r²SCAN+U (U = 1 eV on Pu)", "program": "dft", "known_error": "In our tests on 74 crystals, none a known magnet or with a U, 83 quadrupole couplings lay typically 10% from the measured ones, but small ones can be far off, and in four salts with nearly degenerate d orbitals Fe's Mössbauer splittings were mostly 1.6 to 3 times too large."}, "notes": ["The gradients are for atoms at rest. Vzz is the tensor's principal value of largest size. A coupling is the size of eQVzz/h, for the isotope's tabulated quadrupole moment Q (Stone, IAEA, INDC(NDS)-0833, 2021). A site's number counts its element's sites in the structure's order.", "Spin–orbit coupling is left out, which can move the gradients at and beside Tl and Pu. In our tests it moved some heavy elements' by next to nothing, and Bi's in Bi₂Se₃ by over half.", "We haven't compared a gradient at Tl with measurement, so the known error doesn't cover it.", "The remaining notes are on the crystal's structure and ground state.", "The ground state's two gaps alone don't show whether spin–orbit coupling has inverted the bands.", "r²SCAN+U can choose the wrong magnetic order, or give one to a crystal that really has none."], "caution": "The crystal's structure or ground state is in some doubt; see the notes after the results.", "structure": {"cell": {"a": 7.491, "b": 12.595, "c": 6.607, "beta": 90.45}, "sites": [["Tl", "2a", 0, 0, 0], ["Pu", "4h", 0, 0.3329, 0.5], ["Cl", "4i", 0.3549, 0, 0.7239], ["Cl", "8j", 0.1886, 0.1858, 0.2631]], "relaxed_in": "r²SCAN+U (U = 1 eV on Pu)", "starting_structure": "a calculated one from the Alexandria database"}, "values": {"sites": {"Tl": {"Vzz_1e21_V_per_m2": 1.03, "asymmetry": 0.49}, "Pu": {"Vzz_1e21_V_per_m2": null}, "Cl1": {"Vzz_1e21_V_per_m2": -3.48, "asymmetry": 0.14, "Vzz_axis": "at 85° to its shortest bond (to Pu)", "isotope": "35Cl", "quadrupole_coupling_size_MHz": 6.87, "highest_NQR_line_MHz": 3.44}, "Cl2": {"Vzz_1e21_V_per_m2": -3.73, "asymmetry": 0.05, "isotope": "35Cl", "quadrupole_coupling_size_MHz": 7.37, "highest_NQR_line_MHz": 3.69}}}, "ground_state": {"method": "r²SCAN+U", "program": "dft", "energy_above_hull_meV_per_atom": 57, "magnetic_order": "ferromagnetic", "kind_of_order_is_decided_in_this_method": false}, "notes_on_the_results": {"notes": ["In 10²¹ V/m², Vzz comes out as −13.9 (asymmetry 0.71) at Pu. That isn't given as a value, since the f shell may be partly filled, and this calculation can't be relied on for which of its orbitals are filled.", "By Löwdin's projections, Cl1's p orbital along the axis of Vzz holds 1.85 electrons, and the two across it 1.78 each on average; Cl2's p orbital along the axis of Vzz holds 1.85 electrons, and the two across it 1.78 each on average. These counts move charge from anions to cations, so they compare only between sites with like neighbours, and to about 0.03 electron. In our tests an imbalance of under 0.2 electron followed the gradient poorly.", "The gradients are those of the magnetic state, whose order, uneven filling of the orbitals or slight distortion can give a site a gradient or an asymmetry that the structure's symmetry forbids. Where it makes a site's atoms differ, the largest is given. Vzz runs from −3.73 to −3.36 at Cl2 and from −13.9 to +12.7 at Pu. An NQR line leaves out the hyperfine field of that order, which would split it.", "The remaining notes are on the crystal's structure and ground state.", "The crystal's relaxation began in space group P-31m with 9 atoms in the primitive cell, and didn't keep that symmetry.", "The ground state's moments on plutonium are the spins alone, without the orbital moments that spin–orbit coupling brings. The real moments on plutonium, and their order, may be quite different, or they may vanish.", "The magnetic order is undecided, since the lowest states are too close to rank with confidence.", "The electrons with a U may settle in several states, and this is the lowest that a search found in this cell. An order of f orbitals can distort a crystal far more here than it really does."]}, "run_times": {"this_property": ["r²SCAN+U single point with electric field gradients (9 atoms, 120 k-points, spin-polarised): 76 s on 16 vCPUs (Intel Xeon).", "r²SCAN+U single point (9 atoms, 120 k-points, spin-polarised): 1.8 min on 16 vCPUs (Intel Xeon).", "Together these used 49 vCPU-minutes."]}}